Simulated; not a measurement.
{"formula": "BiCu3S3", "space_group": "P2_12_12_1", "property": "an insulator's quasiparticle gap, with spin–orbit coupling", "method": {"name": "G₀W₀ with spin–orbit coupling, starting from the crystal as relaxed in r²SCAN", "program": "dft", "run_in": "G₀W₀ with spin–orbit coupling", "as_run": ["G₀W₀ from r²SCAN, by the DFT code, on the structure that r²SCAN relaxed in the DFT code, with the screening's full dependence on frequency and without phonons. Each band edge is then moved as spin–orbit coupling moves it in r²SCAN."], "by_quantity": ["band gap, least direct gap: G₀W₀ from r²SCAN, plus r²SCAN's shift by spin–orbit coupling"], "in_general": "One step of many-body perturbation theory corrects the band edges, usually r²SCAN's. With elements beyond Ni, each then moves as spin–orbit coupling moves it in r²SCAN. Excitons and phonons are left out. On 23 heavy-atom crystals it missed measured gaps by 0.2 eV on average and 0.9 at worst, mostly too wide. Beyond those, CsF's was 0.8 too narrow. Those tests extrapolated the basis, where this calculation takes the DFT code's correction for it, and their errors needn't hold where compact d or f levels form a band edge. The DFT code calculates the quasiparticle levels, and r²SCAN's with and without the coupling. Our own scripts extrapolate the first in k-points, apply the DFT code's correction for the incomplete basis, interpolate them onto the crystal's denser bands, and add the coupling's effect.", "caveats": ["No parameter was fitted to measurement, but r²SCAN is G₀W₀'s usual start here because it came nearest to measured gaps in tests, which may have included this crystal."]}, "notes": ["G₀W₀ from r²SCAN, by the DFT code, on the structure that r²SCAN relaxed in the DFT code, with the screening's full dependence on frequency and without phonons. Each band edge is then moved as spin–orbit coupling moves it in r²SCAN."], "caution": "Some of these results are doubtful; see the notes after them.", "values": {"band_gap_by_G₀W₀_plus_r²SCAN's_shift_by_spin–orbit_coupling_in_eV": 1.23, "least_direct_gap_by_G₀W₀_plus_r²SCAN's_shift_by_spin–orbit_coupling_in_eV": 1.32, "excess_of_the_least_direct_gap_over_the_band_gap_by_G₀W₀_plus_r²SCAN's_shift_by_spin–orbit_coupling_in_eV": 0.09}, "structure": {"cell": {"a": 6.659, "b": 7.73, "c": 10.46}, "sites": [["Bi", "4a", 0.1232, 0.1961, 0.263], ["Cu", "4a", 0.0256, 0.5599, 0.5417], ["Cu", "4a", 0.0645, 0.1734, 0.5962], ["Cu", "4a", 0.1282, 0.3637, 0.9145], ["S", "4a", 0.0932, 0.8088, 0.4271], ["S", "4a", 0.1019, 0.8271, 0.0585], ["S", "4a", 0.118, 0.5514, 0.7491]], "relaxed_in": "r²SCAN", "starting_structure": "a measured one from the Crystallography Open Database"}, "notes_on_the_results": {"notes": ["Band gap in G₀W₀, with spin–orbit coupling: 1.23 eV, indirect, from Γ to a point near k = (0.36, 0.01, 0). The least direct gap is 1.32 eV, at a point near k = (0, 0.19, 0). Here k is in the reciprocal axes of the conventional cell. Without the coupling the band gap is 1.60 eV. The steps and the error that follow are of that gap.", "In r²SCAN, G₀W₀'s two edge states lie 1.00 eV apart. With bare exact exchange in place of r²SCAN's exchange and correlation they would lie 9.2 eV apart, so screening takes back 7.6 eV. The quasiparticles' weights Z are 0.70 at the top and 0.77 at the bottom.", "Convergence: 16 k-points, with the screening and the empty bands cut off at 100 eV, give an unconverged 1.17 eV between the final edge states. Extrapolating the mesh, from 4 and 16 points, changes that by −0.01 eV. The DFT code's own correction for the incomplete basis, taken from two further runs on that finer mesh, one without it and one with it and with the program's own choice of bands and screening cutoff, changes those states' separation by +0.43 eV. The numerical error is about ±0.25 eV, mostly from the basis. That error's share from the basis isn't measured for this crystal, but is taken as 40% of the correction, and at least 0.25 eV.", "The compact d levels of Cu converge very slowly with the basis in GW, so where they form a band edge, the gap rests on the DFT code's correction for that basis, and may be off by a few tenths of an eV."], "on_the_method": {"caveats": ["The compact d levels of Cu converge very slowly with the basis in GW, so where they form a band edge, the gap rests on the DFT code's correction for that basis, and may be off by a few tenths of an eV.", "The numerical error is about ±0.25 eV, mostly from the basis. That error's share from the basis isn't measured for this crystal, but is taken as 40% of the correction, and at least 0.25 eV."], "uncertainty_of_the_calculation": {"band gap": "0.25 eV"}}}, "run_times": {"this_calculation": ["G₀W₀@r²SCAN quasiparticle energies with their ground state (28 atoms, 4 k-points, 1,403 bands, 100 eV screening cutoff): 2.0 min on 4 vCPUs (AMD EPYC).", "G₀W₀@r²SCAN quasiparticle energies with their ground state (28 atoms, 16 k-points, 1,403 bands, 100 eV screening cutoff): 2.1 min on 60 vCPUs (AMD EPYC).", "G₀W₀@r²SCAN quasiparticle energies without the basis correction, with their ground state (28 atoms, 16 k-points, 1,403 bands, 100 eV screening cutoff): 12 min on 16 vCPUs (Intel Xeon).", "G₀W₀@r²SCAN quasiparticle energies with the basis correction, with their ground state (28 atoms, 16 k-points, 890 bands, 100 eV screening cutoff): 7.2 min on 16 vCPUs (Intel Xeon).", "r²SCAN single point with band energies, 2 runs (28 atoms, 54 k-points, bands at 2 k-points): 14 to 35 s each on 16 vCPUs.", "r²SCAN+SOC single point with band energies (28 atoms, 36 k-points, with a search for the band edges over many further k-points): 2.2 min on 16 vCPUs (AMD EPYC).", "Together these used 8.3 vCPU-hours."]}}